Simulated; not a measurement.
{"step": "SiHCH3* → SiCH3* + H*", "face": "Ru(0001)", "about": "Part of a network of reactions for the thermal atomic layer deposition of Ru on itself. The slab was cut from the crystal at rev-vdW-DF2's lattice (a = 2.711, c = 4.276 Å), and is 6.4 Å thick, with its lowest 50% of atoms held. In rev-vdW-DF2's tests of this slab with Cl, CO and an adatom, a finer k-mesh than the energies' moved an energy of adsorption by up to 0.01 eV (0.5%), a wider cell (where the site was the same) by 0.01 eV (0.6%), and more held layers by 0.07 eV (3.3%), where the percentages are of those energies' mean size.", "method": "Plane-wave PAW DFT in our DFT code. rev-vdW-DF2 made the structures and vibrations, from starts that learned potentials proposed, and r²SCAN+rVV10, optB88-vdW and RPBE are single points on those structures. optB88-vdW is close kin to rev-vdW-DF2, so their agreement shows little, and RPBE has no dispersion, so it binds large fragments too weakly. A star marks what is adsorbed. Each fragment is alone in its cell on a clean face, where a film that grows is crowded and rough. Energies are electronic, with no zero-point energy unless they say so. The slab is Ru64, with its lowest 32 atoms held, in a cell of 1.02 nm² by 22.5 Å, with a dipole correction. Its k-mesh is 2×2 shifted for structures and 3×3 shifted for energies, which are extrapolated from a Gaussian smearing of 0.2 eV. Each energy had a search for lower electronic states. rev-vdW-DF2's also tested for a magnet, and the other methods have spin only where it found one. Wavenumbers are with the slab held still, so by the reduced mass the stretch of a bond to one of its atoms is too low, by up to about half where that atom is much the lighter. Reactants and products are each at their lowest found, and apart, from runs that aren't among those timed here. Atoms count as bonded within 1.22 times the sum of their covalent radii plus 0.1 Å, and hollows of different stacking aren't told apart.", "search": "The learned potential PET-MAD began 18 scans and 40 guesses with the bonds half made, and refined the lowest, which it also tried at 24 other places. Another learned potential climbed from 32 copies of the lowest tops. DFT tried 2 of the lowest paths, and a lower one may exist. Moves between sites and conformers are taken to be faster than the step. One calculator jumped between all these structures, which is the likely cause of any warning on its trajectory's energy.", "known_errors": ["Against 15 barriers of small molecules on Ru, Rh, Ir and NiAl, derived from measurements (three are those of functionals that match molecular beams, one of them RPBE), the mean absolute error was 0.41 eV (46% of the mean size) in rev-vdW-DF2, 0.50 (55%) in r²SCAN+rVV10, 0.35 (39%) in optB88-vdW and 0.16 (18%) in RPBE. On average rev-vdW-DF2 put the 7 from the gas 0.56 eV (77%) too low, the 5 splittings on the surface 0.29 eV (31%) too low and the 3 recombinations 0.28 eV (22%) too high. In rev-vdW-DF2, 29 differences between them of over 0.2 eV (0.87 on average) were 58% off, and 86% had the right sign. So rev-vdW-DF2 missed our pass mark (0.2 eV and 25%, with differences under 50% off and 85% right in sign). RPBE met it. Trends between faces are barely tested. No measured case had a halogen, a precursor or a large ligand, or was on Mo or a silicide.", "A random 162 steps were searched again on PET-MAD alone, about three times as hard and from another seed. In rev-vdW-DF2 its top was over 0.1 eV lower (about 14% of a typical barrier) in 24, and that much higher in 11. Only 10 of the lower ones were converged saddles that lead to the products, and those were at most 0.5 eV lower.", "As a test of the program alone, VASP made r²SCAN+rVV10 single points on the same structures for 1099 steps of smaller fragments without spin. Its barriers differed from our DFT code's by a mean 0.004 eV (0.6% of their mean size), and by at most 0.03."], "outcome": "The top is a saddle that was converged on DFT's forces, with a negative curvature along its mode. DFT relaxations from its two sides gave the structures before and after it. Those could stop at 0.05 eV/Å, so either may be a shelf and no true minimum.", "reaction_energy_eV": {"rev-vdW-DF2": -0.14, "r²SCAN+rVV10": -0.12, "optB88-vdW": -0.12, "RPBE": -0.11, "range": "0.03 eV, 24% of their mean size (0.02 eV without RPBE)", "signs": "agree"}, "in_rev-vdW-DF2": {"apart": {"SiHCH3*": "Si to 3 Ru; H to 1 Ru", "SiCH3*": "Si to 3 Ru", "H*": "H to 3 Ru"}, "along_the_path": {"before": {"eV_against_the_top_on_the_structures_mesh": -0.03, "parting_Si5–H6_Å": 1.83, "bonded": "Si to 3 Ru; H to 1 Ru"}, "top": {"eV_against_the_top_on_the_structures_mesh": 0.0, "parting_Si5–H6_Å": 2.34, "bonded": "Si to 3 Ru; H to 1 Ru"}, "after": {"eV_against_the_top_on_the_structures_mesh": -0.14, "parting_Si5–H6_Å": 3.21, "bonded": "Si to 3 Ru; H to 3 Ru"}}, "at_the_top": {"bonds_to_the_slab_Å": {"Si5–Ru(s)": [2.36, 2.38, 2.38], "H6–Ru(s)": [1.66]}, "own_bonds_Å": {"C1–H2": 1.1, "C1–H3": 1.1, "C1–H4": 1.1, "C1–Si5": 1.87}, "bader_charge_e": 0.42, "bader_charges_e": {"C1": -0.73, "H2": 0.04, "H3": 0.04, "H4": 0.04, "Si5": 1.21, "H6": -0.17}, "work_function_eV": {"clean": 5.3, "with_it": 4.73}, "d_band_centre_of_the_bonded_atoms_when_clean_eV": -1.46, "largest_move_of_a_slab_atom_Å": 0.1, "wavenumbers_cm-1": "323i 85 91 102 170 204 213 298 718 722 741 1215 1390 1392 1793 2941 3028 3032", "structure_Å": "C1 0.00 0.00 3.68; H2 0.88 -0.53 4.08; H3 0.02 1.04 4.04; H4 -0.91 -0.49 4.04; Si5 0.04 -0.03 1.81; H6 -1.96 1.15 1.58; Ru(s) 1.42 0.77 0.04; Ru(s) 0.04 -1.62 0.04; Ru(s) -1.36 0.78 0.09"}}, "doubts": ["Some of these results are doubtful; see the notes after them."], "notes_on_the_results": {"doubts": ["SiHCH3* is 0.11 eV higher in rev-vdW-DF2 in the lowest pose found with no bond past the usual limit."]}, "run_times": ["a search for a fragment's poses with the learned potential PET-MAD (70 atoms): 191 s on 16 vCPUs (Intel Xeon).", "a search for a step's saddles with the learned potential PET-MAD (70 atoms): 245 s on 16 vCPUs (AMD EPYC).", "rev-vdW-DF2 search for a saddle and its ends in our DFT code, with the learned potential PET-MAD choosing the steps, 3 runs (70 atoms): 229 to 571 s each on 16 vCPUs (AMD EPYC, Intel Xeon).", "rev-vdW-DF2 relaxation of a slab in our DFT code (64 atoms): 29 s on 16 vCPUs (AMD EPYC).", "rev-vdW-DF2 single point on a slab in our DFT code, with a search for lower electronic states, 3 runs (64 to 70 atoms): 16 to 310 s each on 16 vCPUs (AMD EPYC).", "r²SCAN+rVV10 single point on a slab in our DFT code, with a search for lower electronic states, 2 runs (64 to 70 atoms): 130 to 1,007 s each on 16 vCPUs (AMD EPYC, Intel Xeon).", "optB88-vdW single point on a slab in our DFT code, with a search for lower electronic states, 2 runs (64 to 70 atoms): 32 to 52 s each on 16 vCPUs (AMD EPYC).", "RPBE single point on a slab in our DFT code, with a search for lower electronic states, 2 runs (64 to 70 atoms): 24 to 84 s each on 16 vCPUs (AMD EPYC, Intel Xeon).", "searches for saddles and their ends with a learned potential, and not DFT (70 atoms): 15 s on one shared H100.", "rev-vdW-DF2 force constants of an adsorbate by finite differences in our DFT code (70 atoms): 975 s on 16 vCPUs (Intel Xeon)."]}